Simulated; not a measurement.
{"formula": "SrMg5Pd2", "space_group": "Immm", "property": "relaxed structure and formation energy", "method": {"name": "r²SCAN", "program": "dft", "known_error": "On alloys and other crystals with few anions or none in our tests, it missed measured formation enthalpies by 0.05 eV per atom and volumes by 1.5% on average. Its competing phases and elements may have used any of our builds. Put on one zero, their energies agreed within 0.13 meV per atom in nine of ten, but about one magnetic run in fifty ended in another state."}, "notes": ["A learned potential took the relaxation's first steps, and DFT finished it. No distortion of lower symmetry was looked for, except any that an order of spins or orbitals brings, so the crystal may be unstable against one.", "The hull is built from a list of measured and predicted phases of these elements, in the same method. Most of those were relaxed by a learned potential and then loosely by DFT, which in a few left the potential's cell as it was.", "In our tests the cohesive energies of 22 transition metals missed by 0.4 eV per atom on average, and a compound carries its elements' errors in proportion.", "The states at the Fermi level are averaged over about 0.1 eV.", "A label such as Mg1 counts that element's sites, in the structure's order.", "The formation energy is relative to fcc Sr (ferromagnetic in r²SCAN, unlike the real metal; the moments lower that metal by about 8 meV per Sr atom), hcp Mg and fcc Pd (ferromagnetic in r²SCAN, unlike the real metal; the moments lower that metal by about 10 meV per Pd atom).", "Our list of phases has no other structure of this formula, so none was compared."], "values": {"formation_energy_eV_per_atom": -0.42, "energy_above_hull_meV_per_atom": 12, "cohesive_energy_eV_per_atom": 2.74, "band_gap_eV": 0.0, "states_at_fermi_level_per_eV_per_atom": 0.54, "unenhanced_sommerfeld_coefficient_mJ_per_K2_per_mol_of_atoms": 1.26, "density_g_per_cm3": 3.82, "volume_Å3_per_atom": 22.92, "magnetic_order": "none", "dimensions_of_bonding": 3, "is_polar": false, "nearest_neighbours_Å": {"Mg–Pd": 2.6, "Sr–Pd": 3.36}, "neighbours": {"Sr": "4 Pd at 3.36 Å and 14 Mg (12 at 3.78 and 2 at 4.09 Å)", "Mg1": "2 Pd at 2.60 Å (180° apart), 8 Mg at 3.14 Å and 2 Sr at 4.09 Å", "Mg2": "3 Pd (1 at 2.72 and 2 at 2.79 Å), 6 Mg at 2.99 to 3.42 Å and 3 Sr at 3.78 Å", "Pd": "7 Mg (1 at 2.60, 2 at 2.72 and 4 at 2.79 Å) and 2 Sr at 3.36 Å"}, "lowest_mixture_of_other_formulas": [{"formula": "Mg5Pd2", "space_group": "P6_3/mmc", "share_of_atoms": 0.525, "formation_energy_eV_per_atom": -0.468, "structure_is_from": "the Materials Project"}, {"formula": "SrMg2Pd", "space_group": "Cmcm", "share_of_atoms": 0.4, "formation_energy_eV_per_atom": -0.445, "structure_is_from": "the Materials Project"}, {"formula": "SrMg2", "space_group": "P6_3/mmc", "share_of_atoms": 0.075, "formation_energy_eV_per_atom": -0.111, "structure_is_from": "the Materials Project"}], "energy_above_that_mixture_meV_per_atom": 12}, "structure": {"cell": {"a": 4.338, "b": 8.17, "c": 10.343}, "sites": [["Sr", "2a", 0, 0, 0], ["Mg", "2d", 0.5, 0, 0.5], ["Mg", "8l", 0, 0.1841, 0.3348], ["Pd", "4j", 0.5, 0, 0.2485]], "relaxed_in": "r²SCAN", "before_relaxation": {"source": "a calculated one from the Alexandria database", "space_group": "Immm", "cell": {"a": 4.237, "b": 8.305, "c": 10.561}, "sites": [["Sr", "2a", 0, 0, 0], ["Mg", "2d", 0.5, 0, 0.5], ["Mg", "8l", 0, 0.1861, 0.3374], ["Pd", "4j", 0.5, 0, 0.2487]]}}, "notes_on_the_results": {"notes": ["The relaxed crystal is itself among the listed phases, one from Alexandria.", "No moments survive from a start with parallel spins."]}, "run_times": {"relaxation_and_ground_state": ["The learned potential PET-MAD, first guess at the structure, which DFT may not use (8 atoms): 11 s on 4 vCPUs (Intel Xeon).", "r²SCAN single point, 4 runs (8 atoms): from 7 s (192 k-points, light settings) to 17 s (540 k-points) on 4 vCPUs (AMD EPYC), summing to 49 s.", "r²SCAN relaxation (8 atoms, 288 k-points, 5 steps): 11 s on 16 vCPUs (AMD EPYC).", "r²SCAN single point with band energies (8 atoms, 288 k-points, bands at 192 k-points): 11 s on 16 vCPUs (AMD EPYC).", "Together these used 9.9 vCPU-minutes."]}}